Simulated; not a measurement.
{"formula": "Fr6Co2O5", "space_group": "Cm", "property": "band gap", "method": {"name": "HSE06, without phonons or spin–orbit coupling, but for the values that name the coupling", "program": "dft", "known_error": "In our tests on 44 magnetic insulators of 3d metals, HSE06 missed the measured gap, mostly an edge of absorption, by 0.7 eV on average, and was usually too wide."}, "notes": ["Whether the gap is direct is judged in the zone of the magnetic cell, which is twice as large as the crystal's primitive cell and folds its bands.", "That is with the moments along c, and is only an estimate, since a magnet's band edges may be other states in the two methods.", "The remaining notes are on the crystal's structure and ground state.", "Nearly all the compounds of Fr from which the hull is built are copies of like elements' compounds, so a missing competing phase is likelier than usual.", "r²SCAN+U+rVV10 can choose the wrong magnetic order, or give one to a crystal that really has none."], "structure": {"cell": {"a": 7.507, "b": 12.489, "c": 7.414, "beta": 96.58}, "sites": [["Fr", "2a", 0, 0, 0], ["Fr", "2a", 0.2885, 0, 0.5987], ["Fr", "4b", 0.1394, 0.2877, 0.8055], ["Fr", "4b", 0.1377, 0.2623, 0.3064], ["Co", "2a", 0.4397, 0, 0.1207], ["Co", "2a", 0.8337, 0, 0.5011], ["O", "2a", 0.6149, 0, 0.3343], ["O", "4b", 0.3503, 0.1292, 0.0343], ["O", "4b", 0.4303, 0.3703, 0.5759]], "relaxed_in": "r²SCAN+U+rVV10 (U = 2.3 eV on Co)", "starting_structure": "a guess, made by putting other elements into another crystal's structure, with its cell estimated from like compounds, by learned potentials and a fit to DFT's volumes"}, "values": {"band_gap_eV": 2.08, "gap_type": "direct", "least_direct_gap_eV": 2.08, "band_gap_with_spin_orbit_eV": 2.1, "sizes_of_the_largest_moments_within_atomic_spheres_μB": {"Co": 2.4, "O": 0.15}}, "ground_state": {"method": "r²SCAN+U+rVV10", "program": "dft", "energy_above_hull_meV_per_atom": 9, "band_gap_eV": 1.39, "band_gap_with_spin_orbit_eV": 1.41, "magnetic_order": "antiferromagnetic"}, "notes_on_the_results": {"notes": ["The gap with spin–orbit coupling is HSE06's, plus the 0.02 eV that the coupling adds to the gap in r²SCAN+U+rVV10 on this structure."]}, "run_times": {"this_property": ["HSE06 single point with band energies (26 atoms, 8 k-points, bands at 1 k-point, spin-polarised): 70 s on 32 vCPUs (Intel Xeon)."]}}